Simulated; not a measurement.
{"formula": "NaBiO3", "space_group": "R-3", "property": "an insulator's quasiparticle gap, as photoemission measures it", "method": {"name": "a repeat of G₀W₀, starting from the crystal as relaxed in r²SCAN", "program": "VASP 6.6.1", "settings": {"start": "r²SCAN"}, "as_run": ["G₀W₀ was repeated only on a coarser k-mesh and with the smaller bases, with no estimate of the repeat's own error. The corrections for finer meshes and for the largest basis are our DFT code's in both results, and are unchecked."], "by_quantity": ["band gap, least direct gap: G₀W₀ from r²SCAN"], "the_first_calculation_in_general": "One step of many-body perturbation theory corrects a starting functional's band edges for screened exchange and correlation. Excitons, phonons and spin–orbit coupling, which usually lower absorption edges, are left out. Started from r²SCAN it averaged 0.1 eV above 24 simple solids' measured gaps, and started from HSE06 0.3, scattering by 0.2. From r²SCAN, shallow filled d levels left gaps too narrow, by 1.4 eV in CuCl and 0.5 in ZnO, probably partly because our basis is incomplete. Our DFT code calculates the quasiparticle levels. Our own scripts extrapolate them in plane waves and k-points, interpolate the corrections onto the crystal's denser bands, and for heavy atoms may estimate spin–orbit coupling from its effect in r²SCAN."}, "caution": "Some of these results are doubtful; see the notes after them.", "structure": {"cell": {"a": 5.586, "c": 15.893}, "sites": [["Na", "6c", 0, 0, 0.1388], ["Bi", "6c", 0, 0, 0.3433], ["O", "18f", 0.0169, 0.3869, 0.9254]], "relaxed_in": "r²SCAN", "starting_structure": "a measured one from the Crystallography Open Database"}, "values": {"band_gap_by_G₀W₀_from_r²SCAN_in_eV": 3.03, "least_direct_gap_by_G₀W₀_from_r²SCAN_in_eV": 3.18, "excess_of_the_least_direct_gap_over_the_band_gap_by_G₀W₀_from_r²SCAN_in_eV": 0.15}, "notes_on_the_results": {"notes": ["VASP repeated G₀W₀ from r²SCAN on the ground state's structure, with its own PAW files, on 16 k-points. A band edge lies off that mesh, so the two codes are taken to differ there as they do on it. VASP also repeated the runs that extrapolate the basis, up to a cutoff of 165 eV in the screening, on a coarse mesh. The corrections for finer meshes and higher cutoffs are our DFT code's.", "Band gap by G₀W₀: 3.03 eV with VASP's runs in place of those of our DFT code, against 3.02 from our DFT code alone. The least direct gap is 3.18 eV, against 3.18.", "G₀W₀ was repeated only on a coarser k-mesh and with the smaller bases, with no estimate of the repeat's own error. The corrections for finer meshes and for the largest basis are our DFT code's in both results, and are unchecked."]}, "run_times": {"this_calculation": ["VASP, G₀W₀@r²SCAN quasiparticle energies with their ground state, 4 runs (10 atoms): from 80 s (4 k-points, 400 bands, 105 eV screening cutoff) to 4.2 min (16 k-points, 368 bands, 100 eV screening cutoff) on 16 vCPUs, summing to 10 min."]}}